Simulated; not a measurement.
{"formula": "NaCu3Te2", "space_group": "R-3m", "property": "refractive index and optical absorption", "method": {"name": "r²SCAN by independent particles, moved to HSE06's gap, without excitons, local fields, phonons or spin–orbit coupling", "program": "dft", "known_error": "In our tests on 54 crystals with direct gaps over 1.2 eV, it missed the refractive index measured below the gap by 3% on average, while Abbe numbers were about a quarter too high, and absorption near the edge was often only half the measured."}, "notes": ["If p, d or f levels of Te form a band edge, spin–orbit coupling mixes them, which can shrink the spread between polarisations.", "The onsets share the error of HSE06's gap. In our tests on 80 compounds of Cu or Ag, HSE06 missed the measured gap by 0.35 eV on average, and was usually too narrow.", "The remaining notes are on the crystal's structure and ground state.", "r²SCAN puts Cu's and Ag's filled d levels too high, so such a compound's gap is typically 0.6 to 1.1 eV too narrow, and can close.", "With spin–orbit coupling a gap in r²SCAN is usually too narrow, so it needn't be nearer the real one than the gap without."], "caution": "Some of these results are doubtful; see the notes after them.", "values": {"refractive_index_at_long_wavelengths": 3.14, "electronic_permittivity": 9.88, "refractive_index_at_589_nm": 3.62, "refractive_index_at_589_nm_by_polarisation": {"across c": 3.62, "along c": 3.61}, "birefringence_at_long_wavelengths": 0.116, "birefringence_at_589_nm": 0.007, "abbe_number": null, "onset_of_direct_absorption_at_1_per_μm_eV": 1.1, "onset_above_band_gap_eV": 0.06, "onset_of_direct_absorption_at_10_per_μm_eV": 2.26, "direct_absorption_at_589_nm_per_μm": 6.5, "efficiency_of_an_ideal_solar_cell_0.5_μm_thick_by_direct_absorption_percent": 28.7}, "structure": {"cell": {"a": 4.246, "c": 23.777}, "sites": [["Na", "3a", 0, 0, 0], ["Cu", "3b", 0, 0, 0.5], ["Cu", "6c", 0, 0, 0.1338], ["Te", "6c", 0, 0, 0.2458]], "relaxed_in": "r²SCAN", "starting_structure": "a calculated one from the Materials Project"}, "ground_state": {"method": "r²SCAN", "program": "dft", "energy_above_hull_meV_per_atom": 59, "magnetic_order": "none"}, "notes_on_the_results": {"notes": ["Every transition is moved up by 0.42 eV, which makes the least direct gap 1.04 eV, as in HSE06. That is also its band gap.", "The transition across r²SCAN's least direct gap, at Γ, is allowed: its Kane energy 2|p|²/m is 3.20 eV, as a mean over polarisations (4.8 across c and 0.00 along c). That is summed over the 2 transitions within about 0.03 eV of the lowest.", "Some polarisation reaches 1 per μm at 1.07 eV, and at 1.66 eV all of them do, a spread of 0.60 eV. By axis, it is first reached at 1.07 eV across c and 1.66 eV along c.", "Up to 8 eV, the mean ε₂, smoothed, has peaks of 14 at 3.5 eV and 15 at 4.6 eV.", "Light of 589 nm lies above the direct gap, so the index there is the real part of a complex one, which we haven't tested and which can change fast with the wavelength. The mean index rises by 0.2030 from 656 to 486 nm, for an Abbe number of 12.9, which doesn't count, since the crystal absorbs at or near those wavelengths.", "Sunlight (AM1.5G) offers 46.3 mA/cm² above the band gap of 1.04 eV, of which a film 500 nm thick on a mirror, with no reflection at its front, absorbs 41.9. With only the radiative loss of a perfect absorber with that gap, a film's efficiency would be 28.7%.", "Spin–orbit coupling, which is left out, narrows the least direct gap by 0.27 eV, and may move the onsets by as much. The absorption at 589 nm could then be much stronger.", "The remaining notes are on the crystal's structure and ground state.", "The crystal's relaxation began in space group R3m with 6 atoms in the primitive cell, and ended within 0.03 Å of the higher symmetry of space group R-3m.", "Another structure of this formula, one from Alexandria in space group C2/m, lies 24 meV per atom below the crystal."]}, "run_times": {"this_property": ["HSE06 single point with band energies (6 atoms, 196 k-points, bands at 4 k-points): 44 s on 16 vCPUs (AMD EPYC).", "HSE06 single point (6 atoms, 196 k-points): 30 s on 16 vCPUs (AMD EPYC).", "r²SCAN single point with independent-particle optics, 2 runs (6 atoms, 338 k-points): 17 s (1 k-point for the optics, 10 empty bands) and 17 min (25 empty bands) on 4 vCPUs (AMD EPYC).", "Together these used 87 vCPU-minutes."]}}